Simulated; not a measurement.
{"formula": "K2MgSnSe4", "space_group": "I-42m", "property": "spin–orbit splittings at the band edges", "method": {"name": "r²SCAN with spin–orbit coupling", "program": "dft", "known_error": "In our tests on 11 semiconductors with no atom heavier than tellurium, r²SCAN's split-off energies were typically 5% under the measured ones (in Carrier and Wei, arXiv:cond-mat/0403409), while its gaps are usually too narrow, and its spin splittings have had only one test against measurement (Sakano et al., arXiv:1205.3005)."}, "notes": ["The bands, and so the gap, were made self-consistent with spin–orbit coupling, with no atom moved.", "The remaining notes are on the crystal's structure and ground state.", "The gap in r²SCAN+rVV10 is typically 20 to 30% too narrow, by our tests."], "structure": {"cell": {"a": 8.037, "c": 6.811}, "sites": [["K", "4c", 0, 0.5, 0], ["Mg", "2a", 0, 0, 0], ["Sn", "2b", 0, 0, 0.5], ["Se", "8i", 0.1709, 0.1709, 0.2582]], "relaxed_in": "r²SCAN+rVV10", "starting_structure": "a calculated one, made by putting other elements into a structure from the Materials Project or the Crystallography Open Database and relaxing it with the learned potential PET-OMat"}, "values": {"r²SCAN_gap_without_the_coupling_eV": 2.49, "r²SCAN_gap_with_the_coupling_eV": 2.41, "valence_top_at": "Γ", "conduction_bottom_at": "Γ", "valence_spin_splitting_meV": 0, "valence_spin_splitting_coefficient_α_eV_Å": "under 0.05", "conduction_spin_splitting_meV": 0, "conduction_spin_splitting_coefficient_α_eV_Å": "under 0.05"}, "ground_state": {"method": "r²SCAN+rVV10", "program": "dft", "energy_above_hull_meV_per_atom": 0, "magnetic_order": "none"}, "notes_on_the_results": {"notes": ["Without the coupling, neither edge is a threefold level that lies clear of the other bands, so no split-off energy is given.", "Spins at the valence edge: the band's two branches lie within 1 meV of each other. Near Γ they have no splitting that is linear in k, or one with a coefficient under 0.05 eV Å. The fit gives about 0.019, which is too small to be resolved here.", "Spins at the conduction edge: the band's two branches lie within 1 meV of each other. Near Γ they have no splitting that is linear in k, or one with a coefficient under 0.05 eV Å."]}, "run_times": {"this_property": ["r²SCAN single point, 2 runs (8 atoms): 10 s (45 k-points) and 18 s (192 k-points) on 4 vCPUs (Intel Xeon).", "r²SCAN single point with band energies, 2 runs (8 atoms, 45 k-points): 15 s (bands at 15 k-points) and 21 s (bands at 36 k-points) on 4 vCPUs (Intel Xeon).", "r²SCAN+SOC single point with band energies (8 atoms, 45 k-points, with a search for the band edges over many further k-points): 14 s on 16 vCPUs (AMD EPYC).", "Together these used 8.0 vCPU-minutes."]}}